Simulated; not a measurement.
{"formula": "Mg(ClO2)2·6H2O", "space_group": "P4_2/nmc", "property": "spin–orbit splittings at the band edges", "method": {"name": "r²SCAN with spin–orbit coupling", "program": "dft", "known_error": "In our tests on 11 semiconductors with no atom heavier than tellurium, r²SCAN's split-off energies were typically 5% under the measured ones (in Carrier and Wei, arXiv:cond-mat/0403409), while its gaps are usually too narrow, and its spin splittings have had only one test against measurement (Sakano et al., arXiv:1205.3005)."}, "notes": ["The bands, and so the gap, were made self-consistent with spin–orbit coupling, with no atom moved.", "The crystal has an inversion, which with time reversal keeps every level twofold, so no band's spins are split.", "The remaining notes are on the crystal's structure and ground state.", "In a crystal of molecules, the gap in r²SCAN+rVV10 was typically 35 to 45% narrower than by G₀W₀ in our tests."], "structure": {"origin_choice": 2, "cell": {"a": 7.392, "c": 9.668}, "sites": [["Mg", "2a", 0.75, 0.25, 0.75], ["H", "8g", 0.25, 0.6408, 0.5163], ["H", "16h", 0.0563, 0.0559, 0.1934], ["Cl", "4d", 0.25, 0.25, -0.0007], ["O", "4c", 0.75, 0.25, 0.5398], ["O", "8f", 0.0542, 0.9458, 0.25], ["O", "8g", 0.25, 0.0774, 0.5956]], "relaxed_in": "r²SCAN+rVV10", "starting_structure": "a calculated one from the Materials Project"}, "values": {"r²SCAN_gap_without_the_coupling_eV": 3.77, "r²SCAN_gap_with_the_coupling_eV": 3.77, "valence_top_at": "M", "conduction_bottom_at": "Γ", "valence_spin_splitting_meV": 0, "valence_spin_splitting_coefficient_α_eV_Å": 0, "conduction_spin_splitting_meV": 0, "conduction_spin_splitting_coefficient_α_eV_Å": 0}, "ground_state": {"method": "r²SCAN+rVV10", "program": "dft", "energy_above_hull_meV_per_atom": 91, "magnetic_order": "none"}, "notes_on_the_results": {"notes": ["Without the coupling, neither edge is a threefold level that lies clear of the other bands, so no split-off energy is given."]}, "run_times": {"this_property": ["r²SCAN single point (50 atoms, 3×3×3 k-mesh): 17 s on 4 vCPUs (AMD EPYC).", "r²SCAN single point (50 atoms, 72 k-points): 15 s on 16 vCPUs (Intel Xeon).", "r²SCAN single point with band energies, 2 runs (50 atoms, 3×3×3 k-mesh): 9 s (bands at 14 k-points) and 10 s (bands at 29 k-points) on 16 vCPUs (AMD EPYC).", "r²SCAN+SOC single point with band energies (50 atoms, 3×3×3 k-mesh, with a search for the band edges over many further k-points): 17 s on 16 vCPUs (AMD EPYC).", "Together these used 15 vCPU-minutes."]}}